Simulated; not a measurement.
{"formula": "EuIn2As2", "space_group": "P6_3/mmc", "property": "a calculation that gave no result", "of": "relaxed structure and ground state", "method": {"name": "BEEF-vdW", "program": "VASP 6.6.1", "in_general": "The crystal is relaxed with density functional theory in VASP, a plane-wave PAW code, using BEEF-vdW, a nonlocal van der Waals functional that was trained on molecules, solids and surfaces, with spin. DFT starts from a learned potential's guess (PET-MAD or PET-OMat) where that lies near the starting structure, and from the starting structure too where the guess goes far. A few collinear magnetic orders are tried wherever a moment survives, and the relaxation keeps the starting symmetry unless such an order lowers it. All this is at 0 K, for perfectly ordered crystals, without zero-point energy, spin–orbit coupling or a Hubbard U. VASP gives the energies, forces and stresses, and our own optimiser moves the atoms and the cell, with the stress corrected for the finite cutoff."}, "notes": ["Its times may leave out other runs that it had begun."], "structure": {"relaxed_in": null, "starting_structure": "a measured one from the Crystallography Open Database", "before_relaxation": {"space_group": "P6_3/mmc", "cell": {"a": 4.207, "c": 17.889}, "sites": [["Eu", "2a", 0, 0, 0], ["In", "4f", "1/3", "2/3", 0.1727], ["As", "4f", "1/3", "2/3", 0.6075]]}}, "notes_on_the_results": {"notes": ["The electrons did not reach self-consistency."]}, "run_times": {"this_calculation": ["VASP, BEEF-vdW single point, 6 runs (10 atoms, spin-polarised): from 2.4 min (25 k-points, light settings) to 18 min (324 k-points) on 16 vCPUs, summing to 51 min.", "VASP, BEEF-vdW single point, 7 runs (spin-polarised): from 7.7 min (20 atoms, 64 k-points, light settings) to 6.2 h (40 atoms, 32 k-points, light settings) on 32 vCPUs, summing to 10 h.", "The learned potential PET-OMat, finite-difference Hessian to precondition DFT's relaxation (10 atoms): 7 s on 4 vCPUs (Intel Xeon).", "VASP, BEEF-vdW relaxation (10 atoms, 98 k-points, spin-polarised, 4 steps): 17 min on 16 vCPUs (Intel Xeon).", "VASP, BEEF-vdW single point with band energies, with its SCF unconverged, 2 runs (10 atoms, 324 k-points, spin-polarised): 31 min to 1.8 h each on 16 vCPUs (AMD EPYC).", "VASP, check of an input that wasn't run, unfinished: 2 s on 16 vCPUs (AMD EPYC).", "Together these used 383 vCPU-hours."]}}